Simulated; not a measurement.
{"formula": "Cu2MnSnSe4", "space_group": "I-42m", "property": "surface energy and band edges", "of": {"face": "(1 1 0)", "terminations": ["MnSnSe2, with Cu2Se2 at 2.04 Å beneath it as cut", "Cu2Se2, with MnSnSe2 at 2.04 Å beneath it as cut"]}, "method": {"name": "r²SCAN on a slab, with HSE06 for the band edges that are marked so", "program": "dft", "known_error": "Magnets with a gap are untested, and on ten faces of other crystals ionisation energies were on average 0.8 eV too low in r²SCAN and 0.4 eV off in HSE06, and up to 1.7 and 1.1 too low."}, "notes": ["The slab was started in the crystal's magnetic order, and no other was tried at the face.", "The band edges given are the crystal's own.", "The surface stress is rough: in our test on one face of a metal, it went from 0.8 to 1.9 N/m with the mesh and the thickness.", "The moments are sizes, for each element's outermost atoms, however deep those lie. Each is within a sphere whose radius is about 0.4 of its atom's shortest bond, so a change in that bond at the face changes the value by that alone.", "The cut breaks 4.3 Cu–Se (2.42 Å), 2.2 Mn–Se (2.54 Å) and 2.2 Sn–Se (2.58 Å) bonds per nm², for the two new faces together.", "The slab's two sides differ, so its energy and stress are their means, and any pair of numbers is in the order of the terminations.", "The slab's atoms weren't shaken in DFT, so any distortion that orders the orbitals at the face may have been missed. In our tests with a U on six faces whose ions have a choice of orbitals, shaking lowered two surface energies, by 12 and 23%.", "The slab is bare and stoichiometric. A learned potential (PET-OMat) chose its cut and starting positions, from which r²SCAN relaxed it, with its middle held. A reconstruction may have been missed.", "The values leave out spin–orbit coupling.", "The remaining notes are on the crystal's structure and ground state.", "r²SCAN can choose the wrong magnetic order, or give one to a crystal that really has none."], "caution": "Some of these results are doubtful; see the notes after them.", "structure": {"cell": {"a": 5.764, "c": 11.408}, "sites": [["Cu", "4d", 0, 0.5, 0.25], ["Mn", "2a", 0, 0, 0], ["Sn", "2b", 0, 0, 0.5], ["Se", "8i", 0.2468, 0.2468, 0.1362]], "relaxed_in": "r²SCAN", "starting_structure": "a calculated one from the Materials Project", "slab": {"atoms": 80, "thickness_A": 20.4, "surface_cell": {"a": 7.01, "b": 13.49, "gamma": 79.5}}}, "values": {"mean_surface_energy_J_per_m2": 0.45, "ionisation_energy_eV": [5.28, 5.48], "electron_affinity_eV": [5.12, 5.32], "ionisation_energy_hse06_eV": [5.48, 5.79], "electron_affinity_hse06_eV": [4.63, 4.93], "work_function_eV": [5.25, 5.45], "mean_tensile_surface_stress_averaged_over_directions_N_per_m": 0.5, "outer_atoms_move_out_from_slab_middle_A": [{"Mn": -0.59, "Sn": 0.27, "Se": 0.07}, {"Se": 0.07, "Cu": -0.6}], "moment_within_spheres_of_topmost_atoms_μB": [{"Mn": 4.23}, {"Mn": 4.13}], "their_moment_within_spheres_in_the_crystal_μB": [{"Mn": 4.26}, {"Mn": 4.26}]}, "ground_state": {"method": "r²SCAN", "program": "dft", "energy_above_hull_meV_per_atom": 12, "magnetic_order": "antiferromagnetic"}, "notes_on_the_results": {"notes": ["The slab has no gap. That may be because its faces have states of their own or charge passes between them, but also because its d or f electrons have filled other orbitals than in the crystal, so all its values are doubtful.", "HSE06 was run on a mesh that is coarse for a slab with no gap, so its band edges are less sure.", "Another cut of this face gives 0.52 J/m², as the mean of its two sides.", "The remaining notes are on the crystal's structure and ground state.", "The ground state's band edges weren't searched for again with spin–orbit coupling, so its gap with that may be too wide.", "Calculated moments can open a gap as narrow as this crystal's in one that is really a metal, as r²SCAN's do in TaSe₂, though a real gap may also be wider."]}, "run_times": {"this_property": ["The learned potential PET-OMat, first guess at the structure, which DFT may not use (16 atoms): 9 s on 4 vCPUs (AMD EPYC).", "The learned potential PET-OMat, screening and relaxations of candidate slabs, 4 runs (at most 96 atoms): from 65 s (1 face) to 5.4 min (13 faces) on 16 vCPUs, summing to 9.2 min.", "r²SCAN relaxation in a fixed cell, 18 runs (spin-polarised, cell with vacuum): from 52 s (32 atoms, 8 k-points, 4 steps) to 16 min (96 atoms, 14 k-points, 8 steps) on 16 vCPUs (AMD EPYC), summing to 1.7 h.", "r²SCAN relaxation in a fixed cell (96 atoms, 16 k-points, spin-polarised, cell with vacuum, 6 steps): 8.6 min on 32 vCPUs (AMD EPYC).", "r²SCAN single point, 38 runs (spin-polarised): from 22 s (32 atoms, 6 k-points, cell with vacuum) to 28 min (80 atoms, 40 k-points, cell with vacuum) on 16 vCPUs (AMD EPYC), summing to 3.0 h.", "r²SCAN single point, 3 runs (96 atoms, spin-polarised, cell with vacuum): from 8.7 min to 17 min (both of those: 30 k-points) on 32 vCPUs, summing to 37 min.", "r²SCAN single point with band energies, 3 runs (spin-polarised): from 14 s (16 atoms, 64 k-points, bands at 1 k-point) to 3.5 min (48 atoms, 15 k-points, bands at 18 k-points, cell with vacuum) on 16 vCPUs (AMD EPYC), summing to 6.5 min.", "r²SCAN single point with band energies (16 atoms, 25 k-points, bands at 1 k-point, spin-polarised): 19 s on 4 vCPUs (AMD EPYC).", "HSE06 single point with band energies, 3 runs (16 atoms, 25 k-points, spin-polarised): from 58 s (bands at 1 k-point) to 87 s (bands at 5 k-points) on 16 vCPUs (AMD EPYC), summing to 3.4 min.", "PBEsol+U single point, 2 runs (16 atoms, 15 k-points, spin-polarised): 13 to 14 s each on 4 vCPUs (AMD EPYC).", "PBEsol+U search for the lowest filling of the orbitals (16 atoms, 15 k-points, spin-polarised, light settings): 15 s on 4 vCPUs (AMD EPYC).", "HSE06 single point, 6 runs (spin-polarised, cell with vacuum): from 4.3 min (32 atoms, 6 k-points) to 21 min (64 atoms, 4 k-points) on 16 vCPUs (AMD EPYC), summing to 73 min.", "HSE06 single point (48 atoms, 6 k-points, spin-polarised, cell with vacuum): 7.3 min on 32 vCPUs (AMD EPYC).", "Together these used 128 vCPU-hours.", "These runs were for 8 cuts of its faces together."]}}